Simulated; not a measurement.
{"formula": "RbPb2Br5", "space_group": "I4/mcm", "property": "relaxed structure and ground state", "method": {"name": "r²SCAN+rVV10", "program": "dft", "spin_orbit_shift_from": {"band gap": "r²SCAN+rVV10+SOC", "formation energy": "r²SCAN+rVV10+SOC"}, "in_general": "The crystal is relaxed with density functional theory in a plane-wave PAW code, using r²SCAN+rVV10, with spin. That is r²SCAN, a meta-GGA functional, with the nonlocal rVV10 term for dispersion forces. DFT starts from a learned potential's guess (PET-MAD or PET-OMat) where that lies near the starting structure, and from the starting structure too where the guess goes far. A few collinear magnetic orders are tried wherever a moment survives, and the relaxation keeps the starting symmetry unless such an order lowers it. All this is at 0 K, for perfectly ordered crystals, without zero-point energy, spin–orbit coupling or a Hubbard U."}, "structure": {"cell": {"a": 8.394, "c": 14.41}, "sites": [["Rb", "4a", 0, 0, 0.25], ["Pb", "8h", 0.1633, 0.6633, 0], ["Br", "4c", 0, 0, 0], ["Br", "16l", 0.1549, 0.6549, 0.3629]], "relaxed_in": "r²SCAN+rVV10", "starting_structure": "a measured one from the Crystallography Open Database", "before_relaxation": {"space_group": "I4/mcm", "cell": {"a": 8.41, "c": 14.5}, "sites": [["Rb", "4a", 0, 0, 0.25], ["Pb", "8h", 0.158, 0.658, 0], ["Br", "4c", 0, 0, 0], ["Br", "16l", 0.163, 0.663, 0.365]]}}, "values": {"volume_Å3_per_atom": 31.73, "density_g_per_cm3": 5.88, "formation_energy_eV_per_atom": -1.324, "cohesive_energy_eV_per_atom": 3.13, "band_gap_eV": 3.35, "least_direct_gap_eV": 3.48, "formation_energy_with_spin_orbit_eV_per_atom": -1.253, "band_gap_with_spin_orbit_eV": 2.75, "magnetic_order": "none"}, "measured": ["Measured at an unlisted temperature: a = 8.410 Å and c = 14.500 Å (Journal of the Chemical Society, page 119, 1937; COD 1010211). Cells that old were often given in kX units, and so may be 0.2% too short. The relaxed volume is 1.0% smaller. In the measured cell, the relaxed fractional coordinates put every atom within 0.11 Å of its measured place."], "notes_on_the_results": {"notes": ["Relaxed RbPb₂Br₅: space group I4/mcm, 16 atoms in the primitive cell, 31.73 Å³ per atom, 5.88 g/cm³", "Neighbours: Rb has 10 Br (8 at 3.57 and 2 at 3.60 Å). Pb has 8 Br (2 at 2.93, 2 at 3.14 and 4 at 3.32 Å). Br1 has 4 Pb at 3.14 Å and 2 Rb at 3.60 Å. Br2 has 3 Pb (1 at 2.93 and 2 at 3.32 Å) and 2 Rb at 3.57 Å. The shortest Pb–Pb distance is 3.88 Å.", "Formation energy: −1.324 eV per atom, from bcc Rb (space group Im-3m), fcc Pb (space group Fm-3m) and solid Br₂ (space group Cmce).", "Magnetism: no moments survive from a start with parallel spins.", "Band gap (r²SCAN+rVV10): 3.35 eV, indirect, from a point near k = (0.56, 0, 0.03) to the zone-boundary point k = (0, 0, 1). The least direct gap is 3.48 eV, at the zone-boundary point k = (0, 0, 1). Here k is in the reciprocal axes of the conventional cell.", "Band gap in r²SCAN+rVV10, with spin–orbit coupling: 2.75 eV, against 3.35 eV without it. With it the least direct gap is 2.87 eV.", "In r²SCAN+rVV10 the coupling raises the formation energy by 0.071 eV per atom, to −1.253."]}, "run_times": {"this_calculation": ["r²SCAN+rVV10 single point, 3 runs (16 atoms): from 8 s (16 k-points) to 13 s (75 k-points) on 4 vCPUs (AMD EPYC), summing to 33 s.", "r²SCAN+rVV10 relaxation (16 atoms, 16 k-points, 6 steps): 21 s on 4 vCPUs (AMD EPYC).", "r²SCAN+rVV10 single point with band energies, 3 runs (16 atoms, 16 k-points): from 7 s (bands at 26 k-points) to 11 s (bands at 31 k-points) on 16 vCPUs, summing to 27 s.", "r²SCAN+rVV10+SOC single point with band energies, 2 runs (16 atoms, 16 k-points): 11 s (bands at 10 k-points) and 27 s (with a search for the band edges over many further k-points) on 16 vCPUs.", "Together these used 21 vCPU-minutes."]}}